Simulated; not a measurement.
{"formula": "Tl2Cr2O7", "space_group": "P-1", "property": "electric field gradients and quadrupole couplings", "method": {"name": "r²SCAN", "program": "dft", "known_error": "In our tests on 74 crystals, 83 quadrupole couplings of various elements lay typically 10% from the measured ones, and within 25% four times in five, though small ones can be far off."}, "notes": ["The gradients are for atoms at rest. Vzz is the tensor's principal value of largest size. A coupling is the size of eQVzz/h, for the isotope's tabulated quadrupole moment Q (Stone, IAEA, INDC(NDS)-0833, 2021). A site's number counts its element's sites in the structure's order.", "Spin–orbit coupling is left out, which can move the gradients at and beside Tl. In our tests it moved some heavy elements' by next to nothing, and Bi's in Bi₂Se₃ by over half.", "We haven't compared a gradient at Tl1 and Tl2 with measurement, so the known error doesn't cover it.", "The remaining notes are on the crystal's structure and ground state.", "The gap in r²SCAN is typically 20 to 30% too narrow, by our tests."], "caution": "Some of these results are doubtful; see the notes after them.", "values": {"sites": {"Tl1": {"Vzz_1e21_V_per_m2": 6.24, "asymmetry": 0.84}, "Tl2": {"Vzz_1e21_V_per_m2": 6.97, "asymmetry": 0.48}, "Cr1": {"Vzz_1e21_V_per_m2": 2.22, "asymmetry": 0.12, "isotope": "53Cr", "quadrupole_coupling_size_MHz": 8.04, "highest_NQR_line_MHz": 4.03}, "Cr2": {"Vzz_1e21_V_per_m2": 3.41, "asymmetry": 0.4, "isotope": "53Cr", "quadrupole_coupling_size_MHz": 12.4, "highest_NQR_line_MHz": 6.34}, "O1": {"Vzz_1e21_V_per_m2": -3.93, "asymmetry": 0.84, "Vzz_axis": "at 87° to its shortest bond (to Cr)", "isotope": "17O", "quadrupole_coupling_size_MHz": 2.43, "highest_NQR_line_MHz": 0.661}, "O2": {"Vzz_1e21_V_per_m2": -3.74, "asymmetry": 0.68, "Vzz_axis": "at 89° to its shortest bond (to Cr)", "isotope": "17O", "quadrupole_coupling_size_MHz": 2.32, "highest_NQR_line_MHz": 0.646}, "O3": {"Vzz_1e21_V_per_m2": -4.58, "asymmetry": 0.6, "Vzz_axis": "at 89° to its shortest bond (to Cr)", "isotope": "17O", "quadrupole_coupling_size_MHz": 2.83, "highest_NQR_line_MHz": 0.8}, "O4": {"Vzz_1e21_V_per_m2": -3.68, "asymmetry": 0.68, "Vzz_axis": "at 90° to its shortest bond (to Cr)", "isotope": "17O", "quadrupole_coupling_size_MHz": 2.28, "highest_NQR_line_MHz": 0.635}, "O5": {"Vzz_1e21_V_per_m2": -4.8, "asymmetry": 0.66, "Vzz_axis": "at 89° to its shortest bond (to Cr)", "isotope": "17O", "quadrupole_coupling_size_MHz": 2.97, "highest_NQR_line_MHz": 0.831}, "O6": {"Vzz_1e21_V_per_m2": 5.79, "asymmetry": 0.47, "Vzz_axis": "at 24° to its shortest bond (to Cr)", "isotope": "17O", "quadrupole_coupling_size_MHz": 3.58, "highest_NQR_line_MHz": 1.03}, "O7": {"Vzz_1e21_V_per_m2": -4.84, "asymmetry": 0.63, "Vzz_axis": "at 87° to its shortest bond (to Cr)", "isotope": "17O", "quadrupole_coupling_size_MHz": 3.0, "highest_NQR_line_MHz": 0.843}}}, "structure": {"cell": {"a": 7.302, "b": 7.454, "c": 7.689, "alpha": 109.15, "beta": 91.57, "gamma": 109.14}, "sites": [["Tl", "2i", 0.1204, 0.0077, 0.2539], ["Tl", "2i", 0.3098, 0.5848, 0.7331], ["Cr", "2i", 0.1973, 0.5149, 0.247], ["Cr", "2i", 0.4205, 0.1243, 0.7785], ["O", "2i", 0.025, 0.3291, 0.0949], ["O", "2i", 0.1006, 0.6575, 0.3887], ["O", "2i", 0.2652, 0.1551, 0.6473], ["O", "2i", 0.3117, 0.425, 0.3618], ["O", "2i", 0.3249, 0.0871, 0.9549], ["O", "2i", 0.365, 0.6533, 0.1344], ["O", "2i", 0.4816, 0.9338, 0.6656]], "relaxed_in": "r²SCAN", "starting_structure": "a measured one from the Crystallography Open Database"}, "ground_state": {"method": "r²SCAN", "program": "dft", "energy_above_hull_meV_per_atom": 0, "magnetic_order": "none"}, "notes_on_the_results": {"notes": ["By Löwdin's projections, O5's p orbital along the axis of Vzz holds 1.64 electrons, and the two across it 1.50 each on average; O6's p orbital along the axis of Vzz holds 1.52 electrons, and the two across it 1.67 each on average; O7's p orbital along the axis of Vzz holds 1.64 electrons, and the two across it 1.50 each on average. These counts move charge from anions to cations, so they compare only between sites with like neighbours, and to about 0.03 electron. In our tests an imbalance of under 0.2 electron followed the gradient poorly.", "Where the asymmetry is near 1, Vzz's sign and axis say little."]}, "run_times": {"this_property": ["r²SCAN single point with electric field gradients (22 atoms, 120 k-points): 19 s on 16 vCPUs (AMD EPYC).", "r²SCAN single point (22 atoms, 120 k-points): 25 s on 16 vCPUs (AMD EPYC).", "Together these used 12 vCPU-minutes."]}}